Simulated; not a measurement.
{"formula": "NdCrB4", "space_group": "Pbam", "property": "altermagnetism and spin splitting", "method": {"name": "r²SCAN", "program": "our DFT code", "known_error": "Its classing of a given order agreed with a second analysis for all 137 antiferromagnets in our tests, so it is as sure as the calculated order and structure."}, "notes": ["The class leaves out the moments of the 4f electrons that are held in the core, and so holds only while those have no order of their own.", "The remaining notes are on the crystal's structure and ground state.", "Nd is calculated as trivalent, with its 4f electrons held in the core, so their moment and levels are left out. Its PAW file is pslibrary's, regenerated with an added f projector that was set by agreement with VASP.", "r²SCAN can give a metal moments that are too large, or that the real one lacks, and can choose the wrong order."], "values": {"is_altermagnet_without_4f_moments": false, "largest_spin_moment_within_a_sphere_without_4f_moments_μB": 1.84, "best_other_order_less_best_altermagnet_meV_per_magnetic_atom": -238}, "structure": {"cell": {"a": 6.056, "b": 11.718, "c": 3.564}, "sites": [["Nd", "4g", 0.1221, 0.1516, 0], ["Cr", "4g", 0.1245, 0.4179, 0], ["B", "4h", 0.0252, 0.6882, 0.5], ["B", "4h", 0.1113, 0.5452, 0.5], ["B", "4h", 0.1419, 0.9672, 0.5], ["B", "4h", 0.2227, 0.8171, 0.5]], "relaxed_in": "r²SCAN", "starting_structure": "a calculated one from the Materials Project"}, "ground_state": {"method": "r²SCAN", "program": "our DFT code", "energy_above_hull_meV_per_atom": 0, "magnetic_order_without_4f_moments": "antiferromagnetic"}, "notes_on_the_results": {"notes": ["In the calculated order, spins are opposed in all of the Cr–Cr pairs at 2.44 Å. The real crystal's pattern can be another.", "It isn't an altermagnet, since an inversion takes one spin's atoms to the other's, which makes the two spins' bands the same at every k-point. Of the orders that were searched, the best altermagnet lies 238 meV per Cr higher. That compares the best order of each sort on the structure and k-points of the search's rougher runs, and so leaves out what each gains by relaxing."]}}